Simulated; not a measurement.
{"formula": "UAl3", "space_group": "Pm-3m", "property": "relaxed structure and ground state", "method": {"name": "r²SCANh", "program": "dft", "in_general": "The crystal is relaxed with density functional theory in a plane-wave PAW code, using r²SCANh, a hybrid of r²SCAN with a tenth of exact exchange, with spin. DFT starts from a learned potential's guess (PET-MAD or PET-OMat) where that lies near the starting structure, and from the starting structure too where the guess goes far. A few collinear magnetic orders are tried wherever a moment survives, and the relaxation keeps the starting symmetry unless such an order lowers it. All this is at 0 K, for perfectly ordered crystals, without zero-point energy, spin–orbit coupling, a Hubbard U or long-range dispersion forces. Here r²SCAN relaxes each crystal first and searches its magnetic orders. r²SCANh then relaxes it again on a coarser k-mesh, and its energy is corrected to the usual mesh by the change that r²SCAN shows between the two. That leaves an error of about 2 meV per atom in an insulator, and up to 20 in a metal. Where both functionals give a crystal no moments and a gap of over 0.15 eV, and r²SCAN shows that the coarser mesh displaces its structure, that is corrected in the same way.", "caveats": ["Elemental U has several states of the f electrons in r²SCANh, and we haven't checked that the lowest is found. So a formation energy is less sure than usual.", "The moments on uranium are the spins alone, without the orbital moment, which opposes the spin and is usually as large or larger. The real moments on uranium, and their order, may be quite different, and in many such metals they vanish."]}, "notes": ["The moments on uranium are the spins alone, without the orbital moment, which opposes the spin and is usually as large or larger. The real moments on uranium, and their order, may be quite different, and in many such metals they vanish.", "Uranium has no stable isotope, so this crystal is radioactive.", "r²SCANh began from r²SCAN's result, and ran on a coarser k-mesh. Its energy is corrected to the usual mesh by the change that r²SCAN shows between the two, which in a metal leaves it uncertain by 5 to 20 meV per atom.", "Elemental U has several states of the f electrons in r²SCANh, and we haven't checked that the lowest is found. So a formation energy is less sure than usual."], "values": {"volume_Å3_per_atom": 19.68, "density_g_per_cm3": 6.73, "formation_energy_eV_per_atom": -0.432, "band_gap_eV": 0.0, "magnetic_order": "antiferromagnetic", "net_spin_moment_μB_per_formula_unit": 0.0, "largest_atomic_spin_moment_μB": 2.41}, "structure": {"cell": {"a": 4.286}, "sites": [["U", "1a", 0, 0, 0], ["Al", "3c", 0, 0.5, 0.5]], "relaxed_in": "r²SCANh", "starting_structure": "a calculated one from the Materials Project", "before_relaxation": {"space_group": "Pm-3m", "cell": {"a": 4.28}, "sites": [["U", "1a", 0, 0, 0], ["Al", "3c", 0, 0.5, 0.5]]}}, "notes_on_the_results": {"notes": ["Relaxed UAl₃: space group Pm-3m, 4 atoms in the primitive cell, 19.68 Å³ per atom, 6.73 g/cm³", "Neighbours: U has 12 Al at 3.03 Å [cuboctahedron]. Al has 4 U at 3.03 Å and 8 Al at 3.03 Å [cuboctahedron].", "Formation energy: −0.432 eV per atom, from α-U (space group Cmcm) and fcc Al (space group Fm-3m).", "Magnetism: antiferromagnetic, with no net moment. Spins are opposed in all of the U–U pairs at 4.29 Å and in none at 6.06 Å. The spins form alternating (111) layers, 2.5 Å apart. The moments within atomic spheres, whose radii are about 0.4 of each atom's shortest bond and so grow with it, are U ±2.41 μB. r²SCAN searched the magnetic orders from five collinear starts, and its best with opposed spins was then relaxed in r²SCANh, as were parallel spins. In r²SCANh it lies 132 meV per U below them, give or take 80 on these k-meshes. In r²SCAN itself, the best order with opposed spins lies 150 meV per U below parallel spins.", "r²SCAN had relaxed the crystal to 19.71 Å³ per atom.", "Band gap (r²SCANh): none, so it is a metal."]}, "run_times": {"this_calculation": ["r²SCAN single point, 12 runs: from 3 s (4 atoms, 500 k-points, light settings) to 44 s (8 atoms, 8×8×8 k-mesh, spin-polarised) on 4 vCPUs, summing to 3.0 min.", "r²SCAN relaxation (4 atoms, 500 k-points, spin-polarised, 5 steps): 29 s on 4 vCPUs (Intel Xeon).", "r²SCAN relaxation (4 atoms, 2,916 k-points, spin-polarised, 4 steps): 19 s on 16 vCPUs (Intel Xeon).", "r²SCANh single point, 4 runs (spin-polarised): from 19 s (4 atoms, 250 k-points) to 41 s (8 atoms, 5×5×5 k-mesh) on 16 vCPUs, summing to 2.3 min.", "PBEsol+U single point, 5 runs (spin-polarised): from 3 s (4 atoms, 32 k-points) to 9 s (8 atoms, 16 k-points) on 4 vCPUs (Intel Xeon), summing to 28 s.", "PBEsol+U search for the lowest filling of the orbitals, 2 runs (spin-polarised, light settings): 5 s (8 atoms, 16 k-points) and 16 s (4 atoms, 32 k-points) on 4 vCPUs (Intel Xeon).", "r²SCANh relaxation, 2 runs (spin-polarised, 4 steps): 54 s (4 atoms, 250 k-points) and 2.2 min (8 atoms, 5×5×5 k-mesh) on 16 vCPUs.", "Together these used 1.8 vCPU-hours."]}}